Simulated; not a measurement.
{"formula": "CdZn4Se5", "space_group": "I-4m2", "property": "orbital make-up of the electronic states", "method": {"name": "r²SCAN, with Löwdin's projections of the states", "program": "our DFT code", "known_error": "In our tests on 61 crystals, our DFT code and VASP agreed within 0.05 eV on a centre and 1 point on a share nine times in ten, but another choice of orbitals often changes a share by 10 to 60% of itself, and typically moves a centre by 0.1 eV, or by 0.3 for an early metal's d and 0.7 for a metal's p."}, "notes": ["Our DFT code projects the states on free atoms' orbitals, made orthogonal by Löwdin's method, and our own script averages over energy, so counts and shares are approximate.", "A shell's centre is the mean energy of the middle 80% of its filled states, over all its element's atoms, and its marks are the means around their 10% and 90% points. Its count includes its share of the bonds, so a formally empty shell has one too.", "In our tests against measurement (in arXiv:1505.05245 and arXiv:2007.11150), r²SCAN put the d states of Zn and Cd 1.6 to 3.2 eV too high.", "Energies are from the valence-band top, and states are counted down to −17 eV. A shell may have gaps between its marks, so its centre is a mean and needn't be a level. Weight in a distant band can pull a mark far out, and the centre too.", "The shares of the highest filled and the lowest empty state are means over any states that are degenerate with them. Those within 0.3 eV can differ, since a flatter band nearby can outweigh that state.", "These states are calculated without spin–orbit coupling, which would split Se 4p.", "The remaining notes are on the crystal's structure and ground state.", "The gap in r²SCAN is typically 20 to 30% too narrow, by our tests."], "caution": "Some of these results are doubtful; see the notes after them.", "values": {"filled_shells": {"Cd 4d": {"electrons_per_atom": 10.0, "centre_eV": -8.01, "lower_mark_eV": -8.2, "upper_mark_eV": -7.7}, "Zn 3d": {"electrons_per_atom": 10.0, "centre_eV": -6.4, "lower_mark_eV": -6.6, "upper_mark_eV": -6.0}, "Se 4p": {"electrons_per_atom": 5.2, "centre_eV": -2.39, "lower_mark_eV": -5.3, "upper_mark_eV": -0.8}}, "shares_within_0.3_eV_of_the_valence_band_top_percent": {"Se 4p": 91, "Zn 3d": 5, "Cd 4d": 2, "the rest": 2}, "shares_within_0.3_eV_of_the_conduction_band_bottom_percent": {"Se 4p": 8, "the rest": 91}, "shares_of_the_highest_filled_state_percent": {"Se 4p": 92, "Zn 3d": 5, "Cd 4d": 2, "the rest": 1}, "shares_of_the_lowest_empty_state_percent": {"Se 4p": 1, "the rest": 99}}, "structure": {"cell": {"a": 4.058, "c": 28.981}, "sites": [["Cd", "2a", 0, 0, 0], ["Zn", "4e", 0, 0, 0.2019], ["Zn", "4e", 0, 0, 0.3944], ["Se", "2c", 0, 0.5, 0.25], ["Se", "4f", 0, 0.5, 0.0578], ["Se", "4f", 0, 0.5, 0.6538]], "relaxed_in": "r²SCAN", "starting_structure": "a calculated one from the Materials Project"}, "ground_state": {"method": "r²SCAN", "program": "our DFT code", "energy_above_hull_meV_per_atom": 9, "magnetic_order": "none"}, "notes_on_the_results": {"notes": ["The rest of the states lies in shells that aren't named, such as most elements' outer s, or in no orbital, as between the atoms. At the conduction-band bottom it is so large that the named shells are a poor description. Most metals' empty p shells aren't projected on, so their neighbours' counts and shares take in part of that weight.", "The remaining notes are on the crystal's structure and ground state.", "Learned potentials relaxed some other structures of this formula and put them higher, and DFT didn't calculate them, so one may still be lower."]}, "run_times": {"this_property": ["Our DFT code, r²SCAN single point with density of states (10 atoms, 6×6×6 k-mesh, 14×14×14 k-mesh for the density of states): 55 s on 16 vCPUs (AMD EPYC)."]}}